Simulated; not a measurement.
{"formula": "TiRuRh6", "space_group": "P4/mmm", "property": "electric field gradients and quadrupole couplings", "method": {"name": "r²SCAN", "program": "dft", "known_error": "In our tests on 74 crystals, none a known magnet or with a U, 83 quadrupole couplings lay typically 10% from the measured ones, but small ones can be far off, and in four salts with nearly degenerate d orbitals Fe's Mössbauer splittings were mostly 1.6 to 3 times too large."}, "notes": ["The gradients are for atoms at rest. Vzz is the tensor's principal value of largest size. A coupling is the size of eQVzz/h, for the isotope's tabulated quadrupole moment Q (Stone, IAEA, INDC(NDS)-0833, 2021). A site's number counts its element's sites in the structure's order.", "The gradients are those of the magnetic state, whose order, uneven filling of the orbitals or slight distortion can give a site a gradient or an asymmetry that the structure's symmetry forbids. Where it makes a site's atoms differ, the largest is given. An NQR line leaves out the hyperfine field of that order, which would split it.", "The remaining notes are on the crystal's structure and ground state.", "r²SCAN can give a metal moments that are too large, or that the real one lacks, and can choose the wrong order."], "caution": "Some of these results are doubtful; see the notes after them.", "structure": {"cell": {"a": 5.388, "c": 3.822}, "sites": [["Ti", "1a", 0, 0, 0], ["Ru", "1c", 0.5, 0.5, 0], ["Rh", "2f", 0, 0.5, 0], ["Rh", "4k", 0.252, 0.252, 0.5]], "relaxed_in": "r²SCAN", "starting_structure": "a calculated one from the Alexandria database"}, "values": {"sites": {"Ti": {"Vzz_1e21_V_per_m2": -0.66, "asymmetry": 0.0, "Vzz_axis": "along c", "isotope": "49Ti", "quadrupole_coupling_size_MHz": 3.94, "highest_NQR_line_MHz": 0.845}, "Ru": {"Vzz_1e21_V_per_m2": 2.01, "asymmetry": 0.0, "isotope": "101Ru", "quadrupole_coupling_size_MHz": 22.4, "highest_NQR_line_MHz": 6.72}, "Rh1": {"Vzz_1e21_V_per_m2": 2.02, "asymmetry": 0.85}, "Rh2": {"Vzz_1e21_V_per_m2": -1.0, "asymmetry": 0.75}}}, "ground_state": {"method": "r²SCAN", "program": "dft", "energy_above_hull_meV_per_atom": 50, "magnetic_order": "ferromagnetic"}, "notes_on_the_results": {"notes": ["At Ru, Rh1 and Rh2, a coarser mesh of k-points may change the gradient by up to a quarter, or by 0.04 × 10²¹ V/m² where it is small.", "Where the asymmetry is near 1, Vzz's sign and axis say little.", "The remaining notes are on the crystal's structure and ground state.", "The ground state leaves out spin–orbit coupling, which is strong on Ru, and can change or remove the moments, and with them the order and any gap."]}, "run_times": {"this_property": ["r²SCAN single point with electric field gradients, 2 runs (8 atoms, spin-polarised): 37 s (1,584 k-points) and 60 s (3,564 k-points) on 16 vCPUs (AMD EPYC)."]}}